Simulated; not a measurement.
{"formula": "MgMn3I8", "space_group": "R-3m", "property": "effective masses", "method": {"name": "r²SCAN+U+rVV10 without spin–orbit coupling or phonons, as the bare bands' conductivity masses, averaged over each edge's carriers at 300 K", "program": "The DFT code and BoltzTraP2 26.3.1", "known_error": "We have no test on magnets, whose masses depend strongly on the functional and the U."}, "notes": ["A carrier's mass is the harmonic mean over directions.", "The distance to the next band is the least at one k-point, among the states within 0.1 eV of the edge.", "Spin–orbit coupling on its heavy atoms can change the masses markedly.", "The moments are held in their order, which a real crystal may have lost at 300 K. Another order, even of nearly the same energy, can halve or double a heavy mass.", "Values are capped at 50 mₑ. A heavier mass is only rough, and the interpolation's noise can make it far too light.", "These masses can depend strongly on the U, and with the same U two codes differed by a quarter in one of our tests. Real carriers in such a crystal may hop as small polarons, which are left out.", "The remaining notes are on the crystal's structure and ground state.", "In our tests on five chlorides and bromides, the gap in r²SCAN with a U was up to 1.5 eV too narrow.", "With spin–orbit coupling a gap in r²SCAN+U+rVV10 is usually too narrow, so it needn't be nearer the real one than the gap without.", "r²SCAN+U+rVV10 can choose the wrong magnetic order, or give one to a crystal that really has none."], "caution": "The crystal's structure or ground state is in some doubt; see the notes after the results.", "structure": {"cell": {"a": 8.292, "c": 20.612}, "sites": [["Mg", "3a", 0, 0, 0], ["Mn", "9e", 0.5, 0, 0], ["I", "6c", 0, 0, 0.2525], ["I", "18h", 0.1666, 0.8334, 0.5857]], "relaxed_in": "r²SCAN+U+rVV10 (U = 1.7 eV on Mn)", "starting_structure": "a calculated one from the Alexandria database"}, "values": {"electron_mass_mₑ": 1.4, "electron_masses_by_direction_mₑ": {"in the ab plane": 0.96, "along c": "over 50"}, "electron_density_of_states_mass_mₑ": 1.9, "effective_density_of_conduction_states_at_300_K_per_cm3": 6.5e+19, "distance_to_the_next_conduction_band_of_its_spin_eV": 0.05, "hole_mass_mₑ": 2.0, "hole_masses_by_direction_mₑ": {"in the ab plane": 1.4, "along c": "over 50"}, "hole_density_of_states_mass_mₑ": 6.8, "effective_density_of_valence_states_at_300_K_per_cm3": 4.5e+20, "distance_to_the_next_valence_band_of_its_spin_eV": 0.0}, "ground_state": {"method": "r²SCAN+U+rVV10", "program": "dft", "energy_above_hull_meV_per_atom": 0, "magnetic_order": "antiferromagnetic"}, "notes_on_the_results": {"notes": ["Electrons: 0.96 mₑ in the ab plane and 180 along c, with a harmonic mean of 1.43. Their density-of-states mass, with all bands and valleys, is 1.89 mₑ. At the edge's own wavevector, the next band of its spin lies 0.08 eV higher. Among the states within 0.1 eV of the edge, that vertical distance falls to about 0.05 eV.", "Holes: 1.36 mₑ in the ab plane and 120 along c, with a harmonic mean of 2.03. Their density-of-states mass, with all bands and valleys, is 6.84 mₑ. Two bands of one spin meet at the edge, to within 5 meV.", "The magnetic cell is twice as large as the crystal's primitive cell. That folds the bands, so the next band can be the same one, brought from another wavevector.", "The remaining notes are on the crystal's structure and ground state.", "The crystal's relaxation began in space group C2/m with 12 atoms in the primitive cell, and ended within 0.03 Å of the higher symmetry of space group R-3m.", "The ground state's band edges weren't searched for again with spin–orbit coupling, so its gap with that may be too wide."]}, "run_times": {"this_property": ["r²SCAN+U+rVV10 single point with band energies, 8 runs (24 atoms, 60 k-points, spin-polarised): from 70 s (bands at 21 k-points) to 8.2 min (bands at 265 k-points) on 16 vCPUs (Intel Xeon), summing to 38 min.", "BoltzTraP2, band interpolation and Boltzmann transport (24 atoms, 30 bands, 668 irreducible k-points): 12 s on 4 vCPUs (Intel Xeon).", "Together these used 10 vCPU-hours."]}}